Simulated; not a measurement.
{"formula": "Na3TbEr2Te6", "space_group": "C2/m", "property": "band gap", "method": {"name": "HSE06, without phonons or spin–orbit coupling, but for the values that name the coupling", "program": "our DFT code", "known_error": "In our tests on six semiconductors with 4f electrons in the core, HSE06's gap was narrower than the measured one, mostly an edge of absorption, by 0.35 eV on average and by up to 0.6."}, "notes": ["HSE06's band edges were sought on its k-mesh, at points where the ground state's bands lie at or near their edges, and where its own levels pointed to a narrower gap. So a place that symmetry doesn't fix is usually taken from those bands, and is only rough.", "Real 4f levels can lie within the gap, and absorb light below it.", "Coordinates of k are in the reciprocal axes of the conventional cell.", "The remaining notes are on the crystal's structure and ground state.", "Tb and Er are calculated as trivalent, with their 4f electrons held in the core, so those moments and levels are left out. Their PAW files are pslibrary's, regenerated with an added f projector that was set by agreement with VASP.", "The ground state's values with spin–orbit coupling are our DFT code's without it, plus the changes that VASP finds in r²SCAN, since our DFT code can't add it with our PAW files that hold 4f electrons in the core."], "caution": "The crystal's structure or ground state is in some doubt; see the notes after the results.", "values": {"band_gap_eV": 1.79, "gap_type": "indirect", "valence_top_at": "Γ", "conduction_bottom_at": "zone-boundary point k = (0, 1, 0)", "least_direct_gap_eV": 2.48, "least_direct_gap_at": "near k = (0.01, 0.8, 0)", "band_gap_with_spin_orbit_eV": 1.48, "least_direct_gap_with_spin_orbit_eV": 2.34}, "structure": {"cell": {"a": 7.573, "b": 13.113, "c": 7.841, "beta": 108.78}, "sites": [["Na", "2a", 0, 0, 0], ["Na", "4g", 0, 0.3344, 0], ["Tb", "2d", 0, 0.5, 0.5], ["Er", "4h", 0, 0.1669, 0.5], ["Te", "4i", 0.2416, 0, 0.734], ["Te", "8j", 0.2464, 0.3318, 0.7342]], "relaxed_in": "r²SCAN+rVV10", "starting_structure": "a calculated one from the Alexandria database"}, "ground_state": {"method": "r²SCAN+rVV10", "program": "our DFT code", "energy_above_hull_meV_per_atom": 0, "band_gap_eV": 1.45, "band_gap_with_spin_orbit_eV": 1.15, "magnetic_order_without_4f_moments": "none"}, "notes_on_the_results": {"notes": ["The gap with spin–orbit coupling is HSE06's, less the 0.31 eV that the coupling takes from the gap in VASP's r²SCAN on this structure. That is only an estimate, and may be too wide, since VASP's band edges weren't searched for. The least direct gap with it is estimated in the same way. The coupling can't be added in our DFT code, since our PAW files with 4f electrons in the core are only scalar-relativistic.", "The remaining notes are on the crystal's structure and ground state.", "The ground state's band edges weren't searched for again with spin–orbit coupling, so its gap with that may be too wide."]}, "run_times": {"this_property": ["Our DFT code, HSE06 single point with band energies (12 atoms, 36 k-points, bands at 5 k-points): 4.3 min on 16 vCPUs (Intel Xeon)."]}}